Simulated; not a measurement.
{"material": "amorphous Ta₀.₆Si₀.₄O₂.₃ on monolayer MoTe₂", "family": "amorphous insulators on monolayer channels", "design": {"channel": "MoTe2", "host": "Ta", "guest": "Si", "share": 0.4, "nitrogen": 0}, "what": "one cell of amorphous Ta₀.₆Si₀.₄O₂.₃", "formula": "Ta18O69Si12", "method": "Quenched from the melt with the learned potential PET-MAD, which also gave the vibrations, and relaxed with its cell in r²SCAN (our DFT code). The gap with vibrations is from one snapshot, so its difference from the gap at rest is noisy. A gap is at Γ. It passes over one filled level for every 20 anions, and up to as many empty ones that are spread over fewer than ten atoms. The optical permittivity is from r²SCAN in VASP.", "check_against_measurements": {"summary": "This method failed its check, against 20 barriers for holes by photoemission on MoS₂ and WS₂ of one or more layers. A change of insulator was 1.31 eV off (root mean square), where 0.5 was allowed and predicting no change gives 1.28. The values were 1.0 eV off, and the worst, one each of TiO₂ and ZnO, 2.5 eV. Three changes of channel on silica were 0.95 eV off, against 0.57. Six conduction edges by internal photoemission were from 0.4 eV too low to 1.4 eV too high. These figures are from before hydrogen was tethered to the anions in the melt. The channel's gap, which the barrier for electrons subtracts, is unchecked, as are the density, the permittivity and the bonds.", "properties": {}}, "caveats": ["By our own rule, a cell is partly crystallised if its cations' strongest Bragg peak is over half a perfect crystal's. Glassy ones have 0.15 to 0.4 of it, and some lie between.", "The hybrid's gaps of these glasses can miss those of real films by about 2 eV either way. Silica's is 9.9 eV against a measured 8.9 (Afanas'ev and Stesmans, 2000)."], "quench_ps": 13.8, "partly_crystallised": false, "density_g_cm3": 5.148, "optical_permittivity_zz": 3.117, "gap_ev": {"r2scan": 4.357, "hse06": 5.474, "dielectric_dependent_pbe0": 6.931, "dielectric_dependent_pbe0_with_vibrations": 6.562}, "cations": {"Si": {"anions_around": 4.0, "median_bond_angstrom": 1.625}, "Ta": {"anions_around": 5.444, "median_bond_angstrom": 1.931}}, "largest_force_left_ev_angstrom": 0.054, "structure_from_learned_potential": {"lattice_angstrom": [[11.44, 0.0, 0.0], [0.0, 11.44, 0.0], [0.0, 0.0, 11.44]], "sites_fractional": [["O", 0.6389, 0.9303, 0.0274], ["Si", 0.3231, 0.7766, 0.0031], ["Ta", 0.4046, 0.948, 0.6433], ["O", 0.963, 0.6126, 0.0391], ["O", 0.348, 0.4842, 0.3067], ["O", 0.3583, 0.3014, 0.666], ["O", 0.9513, 0.4127, 0.9256], ["Si", 0.4763, 0.2358, 0.6145], ["O", 0.8641, 0.0369, 0.8779], ["O", 0.3656, 0.7003, 0.4079], ["Ta", 0.0146, 0.0129, 0.4428], ["O", 0.839, 0.1788, 0.0632], ["O", 0.7712, 0.402, 0.0725], ["O", 0.2742, 0.0379, 0.6981], ["O", 0.9582, 0.1789, 0.5021], ["Ta", 0.8963, 0.7648, 0.0659], ["O", 0.0772, 0.1111, 0.0637], ["O", 0.2476, 0.4973, 0.7723], ["Ta", 0.783, 0.1644, 0.4701], ["O", 0.243, 0.3191, 0.1838], ["O", 0.2736, 0.0925, 0.1829], ["Ta", 0.5863, 0.8088, 0.14], ["O", 0.9533, 0.7515, 0.2253], ["O", 0.0916, 0.1147, 0.3313], ["Ta", 0.7363, 0.058, 0.9947], ["O", 0.4525, 0.8791, 0.7804], ["O", 0.852, 0.9893, 0.4398], ["O", 0.7981, 0.2853, 0.7903], ["Ta", 0.9973, 0.9986, 0.9653], ["O", 0.9653, 0.4024, 0.4567], ["Si", 0.8461, 0.6785, 0.5282], ["O", 0.6471, 0.0762, 0.4333], ["O", 0.483, 0.696, 0.2114], ["O", 0.3444, 0.5258, 0.1026], ["O", 0.0766, 0.9925, 0.5917], ["O", 0.5922, 0.2657, 0.6878], ["O", 0.1591, 0.4921, 0.9877], ["Ta", 0.4937, 0.7119, 0.8243], ["O", 0.7308, 0.7353, 0.1107], ["O", 0.5339, 0.888, 0.5334], ["O", 0.272, 0.7455, 0.129], ["Ta", 0.8446, 0.2989, 0.1826], ["Si", 0.03, 0.5289, 0.9481], ["O", 0.161, 0.6471, 0.6232], ["O", 0.6227, 0.1645, 0.0781], ["Ta", 0.6652, 0.9103, 0.4429], ["Si", 0.1262, 0.5489, 0.7196], ["O", 0.6389, 0.8661, 0.2917], ["Ta", 0.1341, 0.1941, 0.1932], ["O", 0.4219, 0.134, 0.9711], ["O", 0.6576, 0.1131, 0.8522], ["Ta", 0.063, 0.3114, 0.5575], ["O", 0.808, 0.4268, 0.293], ["O", 0.7601, 0.1217, 0.634], ["Ta", 0.5167, 0.2704, 0.012], ["O", 0.0432, 0.5977, 0.8225], ["O", 0.8059, 0.1922, 0.3029], ["O", 0.4712, 0.0964, 0.6039], ["O", 0.0598, 0.4369, 0.6619], ["O", 0.7563, 0.7824, 0.4953], ["Ta", 0.3259, 0.6458, 0.2563], ["Si", 0.7019, 0.1911, 0.7421], ["O", 0.9665, 0.6918, 0.4532], ["Ta", 0.3164, 0.5012, 0.9229], ["O", 0.1588, 0.6658, 0.3126], ["Si", 0.1367, 0.0641, 0.7031], ["O", 0.8621, 0.9452, 0.0731], ["Ta", 0.3152, 0.672, 0.5623], ["Si", 0.3372, 0.367, 0.5381], ["O", 0.0893, 0.0205, 0.8276], ["Si", 0.3527, 0.409, 0.1869], ["Si", 0.039, 0.7378, 0.3375], ["Ta", 0.3668, 0.022, 0.0743], ["O", 0.0692, 0.8751, 0.3743], ["O", 0.3339, 0.5058, 0.5411], ["O", 0.7709, 0.5463, 0.8342], ["O", 0.4644, 0.9389, 0.1668], ["Si", 0.7888, 0.6834, 0.7958], ["O", 0.7906, 0.5532, 0.4932], ["O", 0.8447, 0.7573, 0.8995], ["Ta", 0.7848, 0.4023, 0.9067], ["O", 0.374, 0.3529, 0.9438], ["O", 0.4556, 0.3028, 0.4852], ["O", 0.1047, 0.1996, 0.6764], ["O", 0.8564, 0.6871, 0.6705], ["Si", 0.8281, 0.4326, 0.431], ["O", 0.4724, 0.3385, 0.1577], ["O", 0.4351, 0.6743, 0.6727], ["O", 0.0078, 0.3052, 0.1903], ["O", 0.3003, 0.8423, 0.574], ["O", 0.4759, 0.5598, 0.8794], ["O", 0.7549, 0.3253, 0.4929], ["O", 0.4716, 0.7735, 0.9951], ["O", 0.651, 0.7261, 0.7865], ["O", 0.2867, 0.9134, 0.9815], ["O", 0.6168, 0.3558, 0.9185], ["O", 0.2094, 0.3223, 0.485], ["O", 0.2991, 0.691, 0.8955], ["O", 0.0382, 0.8449, 0.9994]]}, "structure_after_r2scan": {"lattice_angstrom": [[11.39, -0.031, 0.297], [-0.031, 11.597, 0.118], [0.297, 0.118, 11.481]], "sites_fractional": [["O", 0.6322, 0.9328, 0.0247], ["Si", 0.3371, 0.7888, 0.0072], ["Ta", 0.4078, 0.9436, 0.6423], ["O", 0.9477, 0.6096, 0.0369], ["O", 0.3408, 0.4832, 0.3074], ["O", 0.3571, 0.2957, 0.6744], ["O", 0.9488, 0.4087, 0.9321], ["Si", 0.4791, 0.2313, 0.6257], ["O", 0.8684, 0.0543, 0.8855], ["O", 0.3549, 0.6955, 0.4086], ["Ta", 0.0198, 0.0109, 0.4315], ["O", 0.7899, 0.1833, 0.0818], ["O", 0.7639, 0.4079, 0.0811], ["O", 0.2713, 0.0346, 0.68], ["O", 0.9673, 0.1759, 0.4912], ["Ta", 0.8934, 0.7628, 0.065], ["O", 0.0796, 0.102, 0.0498], ["O", 0.2516, 0.5121, 0.7763], ["Ta", 0.7909, 0.164, 0.4777], ["O", 0.2275, 0.3272, 0.1877], ["O", 0.2894, 0.111, 0.152], ["Ta", 0.5794, 0.8096, 0.1444], ["O", 0.9494, 0.7503, 0.2219], ["O", 0.0985, 0.1103, 0.3129], ["Ta", 0.7342, 0.0587, 0.9961], ["O", 0.4548, 0.876, 0.7774], ["O", 0.8569, 0.9884, 0.4372], ["O", 0.7976, 0.3005, 0.7909], ["Ta", 0.0017, 0.9922, 0.9601], ["O", 0.973, 0.404, 0.4711], ["Si", 0.8427, 0.6778, 0.5292], ["O", 0.6568, 0.0727, 0.4473], ["O", 0.4835, 0.6914, 0.2155], ["O", 0.3338, 0.5309, 0.1054], ["O", 0.0783, 0.986, 0.5776], ["O", 0.591, 0.2691, 0.6967], ["O", 0.1508, 0.5032, 0.991], ["Ta", 0.4966, 0.7114, 0.8208], ["O", 0.7287, 0.7391, 0.1095], ["O", 0.5304, 0.8879, 0.5249], ["O", 0.2793, 0.7509, 0.1317], ["Ta", 0.8394, 0.306, 0.1882], ["Si", 0.0217, 0.5277, 0.949], ["O", 0.1606, 0.6367, 0.6168], ["O", 0.5541, 0.1374, 0.0838], ["Ta", 0.6703, 0.9092, 0.4384], ["Si", 0.1275, 0.5427, 0.7197], ["O", 0.6452, 0.8717, 0.2884], ["Ta", 0.1387, 0.1895, 0.1739], ["O", 0.4093, 0.147, 0.9326], ["O", 0.66, 0.1257, 0.8619], ["Ta", 0.0697, 0.306, 0.5615], ["O", 0.8279, 0.4288, 0.3015], ["O", 0.7669, 0.132, 0.6438], ["Ta", 0.4932, 0.2721, 0.9985], ["O", 0.0362, 0.5901, 0.819], ["O", 0.8039, 0.2002, 0.3113], ["O", 0.4818, 0.0935, 0.6202], ["O", 0.0763, 0.4227, 0.6708], ["O", 0.7513, 0.7785, 0.4965], ["Ta", 0.3195, 0.6443, 0.2561], ["Si", 0.7045, 0.2041, 0.7487], ["O", 0.9634, 0.6947, 0.4498], ["Ta", 0.3122, 0.5158, 0.9272], ["O", 0.1518, 0.6636, 0.3058], ["Si", 0.1326, 0.0517, 0.6898], ["O", 0.8583, 0.9439, 0.0666], ["Ta", 0.3215, 0.6648, 0.5667], ["Si", 0.346, 0.3621, 0.5457], ["O", 0.0835, 0.9969, 0.812], ["Si", 0.3415, 0.4118, 0.1877], ["Si", 0.0347, 0.7396, 0.3303], ["Ta", 0.4071, 0.0376, 0.0654], ["O", 0.069, 0.8747, 0.3602], ["O", 0.3462, 0.4992, 0.5465], ["O", 0.7743, 0.5542, 0.8469], ["O", 0.4581, 0.9273, 0.1746], ["Si", 0.794, 0.6884, 0.7991], ["O", 0.793, 0.5506, 0.4997], ["O", 0.8527, 0.7644, 0.8946], ["Ta", 0.7815, 0.4086, 0.9143], ["O", 0.3605, 0.3646, 0.9467], ["O", 0.4657, 0.2964, 0.4948], ["O", 0.0951, 0.1858, 0.6739], ["O", 0.858, 0.6866, 0.6691], ["Si", 0.8372, 0.4318, 0.4411], ["O", 0.4569, 0.3391, 0.1489], ["O", 0.4454, 0.6701, 0.6724], ["O", 0.0007, 0.2881, 0.1669], ["O", 0.305, 0.83, 0.5868], ["O", 0.4765, 0.5609, 0.8803], ["O", 0.7612, 0.3233, 0.5003], ["O", 0.4838, 0.7687, 0.9957], ["O", 0.6574, 0.7301, 0.788], ["O", 0.3188, 0.9254, 0.9838], ["O", 0.616, 0.3543, 0.9257], ["O", 0.2203, 0.3176, 0.4911], ["O", 0.3077, 0.7023, 0.9025], ["O", 0.0412, 0.842, 0.0036]]}, "run_times": ["r²SCAN and HSE06 on the channel in our DFT code, 2 runs (3 to 12 atoms): 17 to 235 s each on 16 vCPUs (AMD EPYC, Intel Xeon).", "melt, quench and vibrations of the glass with PET-MAD, 6 runs (99 atoms): 1,942 to 2,043 s each on 4 vCPUs (AMD EPYC).", "r²SCAN relaxation of the glass in our DFT code, 6 runs (99 atoms): 217 to 488 s each on 16 vCPUs (AMD EPYC, Intel Xeon).", "levels of the glass in our DFT code, once with HSE06 and twice with dielectric-dependent PBE0, 6 runs (99 atoms): 219 to 528 s each on 16 vCPUs (AMD EPYC, Intel Xeon).", "melt and quench of the film with PET-MAD, 16 runs (154 atoms): 1,973 to 4,379 s each on 4 vCPUs (AMD EPYC).", "relaxation of the sheet on the film with PET-MAD and D3, 16 runs (190 atoms): 399 to 1,083 s each on 4 vCPUs (AMD EPYC).", "r²SCAN+rVV10 relaxation of the stack in our DFT code, 16 runs (190 atoms): 108 to 1,097 s each on 16 vCPUs (AMD EPYC, Intel Xeon)."]}